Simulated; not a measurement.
{"pair": "Ru–Ag", "atomic_numbers": [44, 47], "series": ["Short-range repulsion between Ru and another atom", "Short-range repulsion between Ag and another atom"], "about": "The energy of two neutral atoms as they're pushed together, over that of the separate atoms in the same method. It sets how an ion scatters and slows in plasma etching, sputtering and implantation. Each value is that of the lowest electronic state found with the nuclei at rest. A real collision can be too fast to stay in that state, and can eject electrons, and in a solid the neighbours change the last few eV.", "method": "All-electron calculations in PySCF, spin-unrestricted, with scalar relativity (spin-free X2C), Gaussian nuclei, density fitting and no spin–orbit coupling. The basis is Dyall's uncontracted all-electron triple-zeta one, to which we added even-tempered diffuse functions, and d and f functions in its gaps. It has no counterpoise correction. Of the functionals, r²SCAN is the main one, and only ωB97M-V has a term for dispersion.", "search": "At each distance r²SCAN searched the spins and the numbers of filled σ, π, δ and φ orbitals, in the like double-zeta basis, with real orbitals and the symmetry C2v. It moved one electron at a time, tried the neighbouring distances' configurations and orbitals, and tried opposite spins on the two atoms. The other methods ranked up to twelve of its configurations within 2 eV of its lowest, in that basis. Its own lowest few and each of theirs were then run in the triple-zeta basis, where each method gives its lowest. They all start from r²SCAN's orbitals, so they can miss a state that it puts higher or lacks, as where Hartree–Fock would part the two spins further, or slide into another of the same symmetry. No solution's stability was tested, so one may be a saddle point, and too high. For each free atom, up to eight within 2 eV were run in every method. A d-block atom was also run from every high-spin filling of its s and d orbitals, and of their hybrids. Under about 100 eV, Hartree–Fock then made a like search of its own for the pair, and gives the lower of its two results. MP2 and CCSD(T) weren't run on that search's states.", "correlated_methods": "CCSD(T) is unrestricted MP2 in the triple-zeta basis, plus the difference between CCSD(T) and MP2 in the double-zeta one, without its highest empty orbitals. For the pair it's the lowest over the configurations that are lowest in r²SCAN, ωB97M-V or MP2. A run with an amplitude over 0.6 has broken down, and isn't counted, for the pair or for an atom. CCSD(T) also needs the same Hartree–Fock determinant in both bases. So under 100 eV it isn't given where a jump in the difference between their MP2 correlation energies suggests otherwise, as at about 0.2% of points. MP2 and CCSD(T) correlate the outer 35 of the 91 electrons, and are given only at distances where a gap still lies between those and the rest. In MP2 tests of four heavy pairs that freeze shallow shells, that raised the repulsion by up to 4% at 20 to 110 eV, and by up to 16% at a few eV.", "formulas": "ZBL, Kr–C and Molière aren't calculations of this pair. They're the general screened Coulomb formulas that simulators of sputtering and implantation use, with the last two on Firsov's screening length, as in SDTrimSP's manual (Mutzke et al., report IPP 2019-02).", "numerical_checks": "A sample of 89 pairs was searched again, about twice as widely. Atoms with open d shells are the hardest to search, and there is one such atom in 39 of those pairs, and two in 14. Of the sample's 1845 distances, the second search was over 0.05 eV lower at 5 (at worst by 0.08 eV, for Mg–La at 2.2 Å, or 4% of its energy of 2.11 eV), and the first at 4 (at worst by 0.12 eV, for Br–Zr at 2 Å, or 7.1% of its energy of -1.67 eV). At 24 test geometries of 12 pairs, a much finer grid, exact integrals on the same density, and dropping fewer nearly dependent functions each moved r²SCAN's repulsion by at most 0.004 eV, and at most 0.7%.", "lab_check": "This sort of pair hasn't been checked against measurements, which we have only for pairs of noble gases. Pairs of noble gases missed our check against 26 curves of 14 pairs, which were fitted to the scattering of fast beams between 1954 and 1974, and mostly come from one review (Leonas, Sov. Phys. Usp. 15, 266 (1973)). At the middles of those curves, from 0.4 to 78 eV, r²SCAN's closest approach is off by a mean 5.4% (the mark was 5%, the signed mean is +3.7% and the worst 13%), CCSD(T)'s by 5.4% and the ZBL formula's by 9.7%. In its changes between pairs, of a mean 0.61 Å, r²SCAN is off by 21% (the mark was a third), with the right sign in 219 of the 222 over 0.1 Å.", "doubts": ["Some of these results are doubtful; see the notes after them."], "free_atoms_in_r²SCAN": {"Ru": {"spin": 4, "highest_filled_level_eV": -4.29}, "Ag": {"spin": 1, "highest_filled_level_eV": -4.94}}, "energies_eV": [{"distance_Å": 0.35, "r²SCAN": 8235.7, "LDA": 8211.6, "PBE0": 8231.1, "ωB97M-V": 8236.1, "Hartree–Fock": 8253.5, "ZBL": 8228.7, "Kr–C": 7737.3, "Molière": 8654.0}, {"distance_Å": 0.4, "r²SCAN": 5641.4, "LDA": 5622.1, "PBE0": 5637.3, "ωB97M-V": 5640.9, "Hartree–Fock": 5652.8, "MP2": 5648.0, "CCSD(T)": 5648.8, "ZBL": 5691.9, "Kr–C": 5326.0, "Molière": 6226.7}, {"distance_Å": 0.45, "r²SCAN": 4020.7, "LDA": 4004.5, "PBE0": 4017.8, "ωB97M-V": 4020.6, "Hartree–Fock": 4031.1, "MP2": 4026.4, "CCSD(T)": 4026.6, "ZBL": 4047.6, "Kr–C": 3763.1, "Molière": 4578.2}, {"distance_Å": 0.5, "r²SCAN": 2966.3, "LDA": 2953.9, "PBE0": 2964.9, "ωB97M-V": 2967.3, "Hartree–Fock": 2976.3, "MP2": 2970.6, "CCSD(T)": 2971.3, "ZBL": 2943.8, "Kr–C": 2717.1, "Molière": 3420.0}, {"distance_Å": 0.6, "r²SCAN": 1695.4, "LDA": 1685.3, "PBE0": 1694.0, "ωB97M-V": 1695.8, "Hartree–Fock": 1703.6, "MP2": 1698.0, "CCSD(T)": 1699.0, "ZBL": 1640.9, "Kr–C": 1491.9, "Molière": 1973.8}, {"distance_Å": 0.7, "r²SCAN": 981.3, "LDA": 973.5, "PBE0": 980.1, "ωB97M-V": 981.6, "Hartree–Fock": 987.2, "MP2": 982.5, "CCSD(T)": 983.6, "ZBL": 964.0, "Kr–C": 863.7, "Molière": 1175.2}, {"distance_Å": 0.8, "r²SCAN": 566.3, "LDA": 560.8, "PBE0": 565.5, "ωB97M-V": 566.6, "Hartree–Fock": 570.2, "MP2": 566.6, "CCSD(T)": 567.5, "ZBL": 588.9, "Kr–C": 519.8, "Molière": 715.0}, {"distance_Å": 0.9, "r²SCAN": 337.1, "LDA": 333.1, "PBE0": 336.7, "ωB97M-V": 337.4, "Hartree–Fock": 340.1, "MP2": 336.9, "CCSD(T)": 337.7, "ZBL": 371.0, "Kr–C": 321.8, "Molière": 442.1}, {"distance_Å": 1.0, "r²SCAN": 207.9, "LDA": 204.6, "PBE0": 207.7, "ωB97M-V": 208.2, "Hartree–Fock": 210.7, "MP2": 207.3, "CCSD(T)": 208.2, "ZBL": 239.8, "Kr–C": 203.5, "Molière": 276.8}, {"distance_Å": 1.1, "r²SCAN": 132.0, "LDA": 128.9, "PBE0": 131.9, "ωB97M-V": 132.2, "Hartree–Fock": 135.2, "MP2": 131.0, "CCSD(T)": 132.1, "ZBL": 158.5, "Kr–C": 130.7, "Molière": 175.0}, {"distance_Å": 1.2, "r²SCAN": 85.23, "LDA": 82.16, "PBE0": 85.29, "ωB97M-V": 85.5, "Hartree–Fock": 89.39, "MP2": 83.96, "CCSD(T)": 85.46, "ZBL": 106.8, "Kr–C": 84.97, "Molière": 111.6}, {"distance_Å": 1.3, "r²SCAN": 55.04, "LDA": 52.19, "PBE0": 55.31, "ωB97M-V": 55.52, "Hartree–Fock": 59.82, "MP2": 53.94, "CCSD(T)": 55.34, "ZBL": 73.33, "Kr–C": 55.77, "Molière": 71.69}, {"distance_Å": 1.4, "r²SCAN": 35.54, "LDA": 32.9, "PBE0": 35.94, "ωB97M-V": 36.13, "Hartree–Fock": 40.36, "MP2": 34.49, "CCSD(T)": 35.85, "ZBL": 51.17, "Kr–C": 36.89, "Molière": 46.31}, {"distance_Å": 1.5, "r²SCAN": 22.99, "LDA": 20.43, "PBE0": 23.47, "ωB97M-V": 23.51, "Hartree–Fock": 27.86, "MP2": 21.91, "CCSD(T)": 23.21, "ZBL": 36.25, "Kr–C": 24.55, "Molière": 30.07}, {"distance_Å": 1.6, "r²SCAN": 14.8, "LDA": 12.37, "PBE0": 15.25, "ωB97M-V": 15.22, "Hartree–Fock": 19.39, "MP2": 14.09, "CCSD(T)": 14.98, "ZBL": 26.03, "Kr–C": 16.42, "Molière": 19.61}, {"distance_Å": 1.8, "r²SCAN": 5.286, "LDA": 3.703, "PBE0": 5.82, "ωB97M-V": 5.884, "Hartree–Fock": 8.894, "MP2": 5.212, "CCSD(T)": 5.616, "ZBL": 13.91, "Kr–C": 7.44, "Molière": 8.437}, {"distance_Å": 2.0, "r²SCAN": 0.971, "LDA": -0.288, "PBE0": 1.406, "ωB97M-V": 1.359, "Hartree–Fock": 3.776, "MP2": 0.966, "CCSD(T)": 1.208, "ZBL": 7.728, "Kr–C": 3.416, "Molière": 3.675}, {"distance_Å": 2.2, "r²SCAN": -0.83, "LDA": -1.833, "PBE0": -0.494, "ωB97M-V": -0.629, "Hartree–Fock": 1.37, "MP2": -0.861, "CCSD(T)": -0.689, "ZBL": 4.427, "Kr–C": 1.585, "Molière": 1.617}, {"distance_Å": 2.4, "r²SCAN": -1.471, "LDA": -2.285, "PBE0": -1.222, "ωB97M-V": -1.415, "Hartree–Fock": 0.285, "MP2": -1.499, "CCSD(T)": -1.395, "ZBL": 2.596, "Kr–C": 0.741, "Molière": 0.717}], "closest_approach": {"about": "The turning point of a head-on collision with that energy in the centre-of-mass frame, by interpolating each method's energies.", "values": [{"energy_eV": 1, "distance_Å": {"r²SCAN": 1.998, "LDA": 1.914, "PBE0": 2.031, "ωB97M-V": 2.026, "Hartree–Fock": 2.248, "MP2": 1.997, "CCSD(T)": 2.015, "ZBL": 2.774, "Kr–C": 2.321, "Molière": 2.318}, "formulas'_errors_in_%_of_r²SCAN's_distance": {"ZBL": 38.8, "Kr–C": 16.2, "Molière": 16.0}, "of_the_methods_but_Hartree–Fock": {"spread_in_%_of_r²SCAN's_distance": 5.9, "against_ZBL": "all stop the atoms closer together"}}, {"energy_eV": 3, "distance_Å": {"r²SCAN": 1.885, "LDA": 1.826, "PBE0": 1.908, "ωB97M-V": 1.908, "Hartree–Fock": 2.05, "MP2": 1.884, "CCSD(T)": 1.898, "ZBL": 2.345, "Kr–C": 2.034, "Molière": 2.049}, "formulas'_errors_in_%_of_r²SCAN's_distance": {"ZBL": 24.4, "Kr–C": 7.9, "Molière": 8.7}, "of_the_methods_but_Hartree–Fock": {"spread_in_%_of_r²SCAN's_distance": 4.4, "against_ZBL": "all stop the atoms closer together"}}, {"energy_eV": 10, "distance_Å": {"r²SCAN": 1.682, "LDA": 1.64, "PBE0": 1.692, "ωB97M-V": 1.693, "Hartree–Fock": 1.771, "MP2": 1.674, "CCSD(T)": 1.687, "ZBL": 1.911, "Kr–C": 1.725, "Molière": 1.759}, "formulas'_errors_in_%_of_r²SCAN's_distance": {"ZBL": 13.6, "Kr–C": 2.6, "Molière": 4.6}, "of_the_methods_but_Hartree–Fock": {"spread_in_%_of_r²SCAN's_distance": 3.1, "against_ZBL": "all stop the atoms closer together"}}, {"energy_eV": 30, "distance_Å": {"r²SCAN": 1.439, "LDA": 1.42, "PBE0": 1.442, "ωB97M-V": 1.443, "Hartree–Fock": 1.48, "MP2": 1.431, "CCSD(T)": 1.441, "ZBL": 1.557, "Kr–C": 1.451, "Molière": 1.501}, "formulas'_errors_in_%_of_r²SCAN's_distance": {"ZBL": 8.2, "Kr–C": 0.8, "Molière": 4.3}, "of_the_methods_but_Hartree–Fock": {"spread_in_%_of_r²SCAN's_distance": 1.6, "against_ZBL": "all stop the atoms closer together"}}, {"energy_eV": 100, "distance_Å": {"r²SCAN": 1.163, "LDA": 1.156, "PBE0": 1.163, "ωB97M-V": 1.164, "Hartree–Fock": 1.172, "MP2": 1.161, "CCSD(T)": 1.164, "ZBL": 1.217, "Kr–C": 1.162, "Molière": 1.225}, "formulas'_errors_in_%_of_r²SCAN's_distance": {"ZBL": 4.6, "Kr–C": -0.1, "Molière": 5.3}, "of_the_methods_but_Hartree–Fock": {"spread_in_%_of_r²SCAN's_distance": 0.6, "against_ZBL": "all stop the atoms closer together"}}, {"energy_eV": 300, "distance_Å": {"r²SCAN": 0.924, "LDA": 0.921, "PBE0": 0.923, "ωB97M-V": 0.924, "Hartree–Fock": 0.925, "MP2": 0.923, "CCSD(T)": 0.924, "ZBL": 0.948, "Kr–C": 0.915, "Molière": 0.983}, "formulas'_errors_in_%_of_r²SCAN's_distance": {"ZBL": 2.7, "Kr–C": -0.9, "Molière": 6.4}, "of_the_methods_but_Hartree–Fock": {"spread_in_%_of_r²SCAN's_distance": 0.3, "against_ZBL": "all stop the atoms closer together"}}, {"energy_eV": 1000, "distance_Å": {"r²SCAN": 0.697, "LDA": 0.695, "PBE0": 0.696, "ωB97M-V": 0.697, "Hartree–Fock": 0.698, "MP2": 0.697, "CCSD(T)": 0.697, "ZBL": 0.693, "Kr–C": 0.672, "Molière": 0.732}, "formulas'_errors_in_%_of_r²SCAN's_distance": {"ZBL": -0.5, "Kr–C": -3.5, "Molière": 5.1}, "of_the_methods_but_Hartree–Fock": {"spread_in_%_of_r²SCAN's_distance": 0.3, "against_ZBL": "all stop the atoms farther apart"}}, {"energy_eV": 3000, "distance_Å": {"r²SCAN": 0.4981, "LDA": 0.4974, "PBE0": 0.498, "ωB97M-V": 0.4982, "Hartree–Fock": 0.4987, "MP2": 0.4983, "CCSD(T)": 0.4984, "ZBL": 0.4969, "Kr–C": 0.4845, "Molière": 0.523}, "formulas'_errors_in_%_of_r²SCAN's_distance": {"ZBL": -0.2, "Kr–C": -2.7, "Molière": 5.0}, "of_the_methods_but_Hartree–Fock": {"spread_in_%_of_r²SCAN's_distance": 0.2, "against_ZBL": "all stop the atoms farther apart"}}]}, "momentum_transfer_cross_section": {"about": "The classical scattering integral of 1 − cos θ over the impact area, at that energy in the centre-of-mass frame, by our own quadrature. A calculated curve counts only where it's positive, so the pair's attraction is left out. The nuclear stopping is the energy that the moving atom loses to one at rest, integrated over the impact area, and so is that area times half its loss in a head-on collision. It's for the elements' mean masses, and leaves out electronic stopping.", "values": [{"energy_eV": 100, "area_Å²": {"r²SCAN": 4.88, "LDA": 4.81, "PBE0": 4.88, "ωB97M-V": 4.89, "Hartree–Fock": 5.0, "MP2": 4.84, "CCSD(T)": 4.89, "ZBL": 5.39, "Kr–C": 4.85, "Molière": 5.32}, "formulas'_errors_in_%_of_r²SCAN's_area": {"ZBL": 10.4, "Kr–C": -0.5, "Molière": 9.0}, "nuclear_stopping": {"Ru on Ag": {"energy_in_the_laboratory_eV": 194, "eV_Å²": {"r²SCAN": 472.0, "ZBL": 521.0}}, "Ag on Ru": {"energy_in_the_laboratory_eV": 207, "eV_Å²": {"r²SCAN": 504.0, "ZBL": 556.0}}}}, {"energy_eV": 300, "area_Å²": {"r²SCAN": 3.14, "LDA": 3.12, "PBE0": 3.13, "ωB97M-V": 3.14, "Hartree–Fock": 3.15, "MP2": 3.13, "CCSD(T)": 3.14, "ZBL": 3.34, "Kr–C": 3.1, "Molière": 3.52}, "formulas'_errors_in_%_of_r²SCAN's_area": {"ZBL": 6.4, "Kr–C": -1.3, "Molière": 12.2}, "nuclear_stopping": {"Ru on Ag": {"energy_in_the_laboratory_eV": 581, "eV_Å²": {"r²SCAN": 911.0, "ZBL": 969.0}}, "Ag on Ru": {"energy_in_the_laboratory_eV": 620, "eV_Å²": {"r²SCAN": 972.0, "ZBL": 1030.0}}}}, {"energy_eV": 1000, "area_Å²": {"r²SCAN": 1.82, "LDA": 1.82, "PBE0": 1.82, "ωB97M-V": 1.82, "Hartree–Fock": 1.82, "MP2": 1.82, "CCSD(T)": 1.82, "ZBL": 1.84, "Kr–C": 1.73, "Molière": 2.04}, "formulas'_errors_in_%_of_r²SCAN's_area": {"ZBL": 1.2, "Kr–C": -4.8, "Molière": 12.1}, "nuclear_stopping": {"Ru on Ag": {"energy_in_the_laboratory_eV": 1937, "eV_Å²": {"r²SCAN": 1760.0, "ZBL": 1780.0}}, "Ag on Ru": {"energy_in_the_laboratory_eV": 2067, "eV_Å²": {"r²SCAN": 1880.0, "ZBL": 1900.0}}}}, {"energy_eV": 3000, "area_Å²": {"r²SCAN": 1.0, "LDA": 1.0, "PBE0": 1.0, "ωB97M-V": 1.01, "Hartree–Fock": 1.01, "MP2": 1.01, "CCSD(T)": 1.01, "ZBL": 0.988, "Kr–C": 0.936, "Molière": 1.11}, "formulas'_errors_in_%_of_r²SCAN's_area": {"ZBL": -1.7, "Kr–C": -6.9, "Molière": 10.2}, "nuclear_stopping": {"Ru on Ag": {"energy_in_the_laboratory_eV": 5811, "eV_Å²": {"r²SCAN": 2920.0, "ZBL": 2870.0}}, "Ag on Ru": {"energy_in_the_laboratory_eV": 6202, "eV_Å²": {"r²SCAN": 3110.0, "ZBL": 3060.0}}}}]}, "electronic_states": {"about": "In r²SCAN. The screening is the energy as a share of the bare nuclei's repulsion. The spin is the excess of electrons with one spin over those with the other, or 2S. Where S² is well over S(S + 1), the determinant mixes several spin states, and its spin needn't be the true ground state's. Other methods' spins are given where their lowest configuration's differs. A dipole is positive if the second atom's end is. The next configuration's energy is over the lowest's, and is given only where one that was run lies within 1 eV. It has to differ in its numbers of σ, π, δ or φ electrons, or of doubly filled orbitals.", "values": [{"distance_Å": 0.35, "screening": 0.0968, "electrons": "35 σ, 38 π, 14 δ, 4 φ", "spin": 5, "S²": 8.76, "highest_filled_level_eV": -5.56, "dipole_D": -0.95, "starts_tried": 19}, {"distance_Å": 0.4, "screening": 0.0758, "electrons": "36 σ, 38 π, 13 δ, 4 φ", "spin": 3, "S²": 3.77, "highest_filled_level_eV": -4.93, "dipole_D": -1.3, "next_configuration_eV": 0.75, "starts_tried": 21}, {"distance_Å": 0.45, "screening": 0.0608, "electrons": "36 σ, 38 π, 13 δ, 4 φ", "spin": 3, "S²": 3.78, "highest_filled_level_eV": -4.82, "dipole_D": -1.81, "spin_in_other_methods": {"Hartree–Fock": 5}, "next_configuration_eV": 0.52, "starts_tried": 33}, {"distance_Å": 0.5, "screening": 0.0498, "electrons": "36 σ, 38 π, 16 δ, 1 φ", "S²": 2.38, "highest_filled_level_eV": -4.74, "dipole_D": -2.02, "spin_in_other_methods": {"Hartree–Fock": 5, "MP2": 3}, "next_configuration_eV": 0.31, "starts_tried": 32}, {"distance_Å": 0.6, "screening": 0.0342, "electrons": "36 σ, 39 π, 16 δ", "S²": 1.02, "highest_filled_level_eV": -4.6, "dipole_D": -2.39, "spin_in_other_methods": {"Hartree–Fock": 3}, "next_configuration_eV": 0.43, "starts_tried": 21}, {"distance_Å": 0.7, "screening": 0.0231, "electrons": "37 σ, 38 π, 16 δ", "spin": 3, "S²": 3.76, "highest_filled_level_eV": -4.46, "dipole_D": -1.04, "next_configuration_eV": 0.17, "starts_tried": 22}, {"distance_Å": 0.8, "screening": 0.0152, "electrons": "37 σ, 38 π, 16 δ", "spin": 3, "S²": 3.76, "highest_filled_level_eV": -4.58, "dipole_D": -0.89, "next_configuration_eV": 0.53, "starts_tried": 20}, {"distance_Å": 0.9, "screening": 0.0102, "electrons": "37 σ, 38 π, 16 δ", "spin": 3, "S²": 3.76, "highest_filled_level_eV": -4.78, "dipole_D": -1.08, "next_configuration_eV": 0.81, "starts_tried": 13}, {"screening": 0.00698, "electrons": "37 σ, 38 π, 16 δ", "spin": 3, "S²": 3.76, "highest_filled_level_eV": -4.99, "dipole_D": -1.36, "starts_tried": 14}, {"distance_Å": 1.1, "screening": 0.00488, "electrons": "37 σ, 38 π, 16 δ", "spin": 3, "S²": 3.76, "highest_filled_level_eV": -5.08, "dipole_D": -1.77, "starts_tried": 16}, {"distance_Å": 1.2, "screening": 0.00343, "electrons": "37 σ, 38 π, 16 δ", "spin": 3, "S²": 3.76, "highest_filled_level_eV": -4.7, "dipole_D": -1.69, "next_configuration_eV": 0.92, "starts_tried": 17}, {"distance_Å": 1.3, "screening": 0.0024, "electrons": "37 σ, 38 π, 16 δ", "spin": 3, "S²": 3.76, "highest_filled_level_eV": -4.35, "dipole_D": -0.81, "next_configuration_eV": 0.69, "starts_tried": 15}, {"distance_Å": 1.4, "screening": 0.00167, "electrons": "37 σ, 38 π, 16 δ", "spin": 3, "S²": 3.76, "highest_filled_level_eV": -4.21, "dipole_D": -0.35, "next_configuration_eV": 0.38, "starts_tried": 18}, {"distance_Å": 1.5, "screening": 0.00116, "electrons": "37 σ, 38 π, 16 δ", "spin": 3, "S²": 3.76, "highest_filled_level_eV": -4.14, "dipole_D": -0.37, "next_configuration_eV": 0.13, "starts_tried": 18}, {"distance_Å": 1.6, "screening": 0.000795, "electrons": "37 σ, 38 π, 16 δ", "spin": 3, "S²": 3.76, "highest_filled_level_eV": -4.07, "dipole_D": -0.59, "spin_in_other_methods": {"Hartree–Fock": 5}, "next_configuration_eV": 0.03, "starts_tried": 21}, {"distance_Å": 1.8, "screening": 0.000319, "electrons": "37 σ, 39 π, 15 δ", "spin": 3, "S²": 3.79, "highest_filled_level_eV": -3.88, "dipole_D": -0.86, "next_configuration_eV": 0.34, "starts_tried": 24}, {"distance_Å": 2.0, "screening": 6.52e-05, "electrons": "37 σ, 39 π, 15 δ", "spin": 3, "S²": 3.8, "highest_filled_level_eV": -4.05, "dipole_D": -0.66, "next_configuration_eV": 0.23, "starts_tried": 24}, {"distance_Å": 2.2, "screening": -6.13e-05, "electrons": "37 σ, 39 π, 15 δ", "spin": 3, "S²": 3.8, "highest_filled_level_eV": -4.21, "dipole_D": -0.57, "next_configuration_eV": 0.1, "starts_tried": 19}, {"distance_Å": 2.4, "screening": -0.000119, "electrons": "37 σ, 39 π, 15 δ", "spin": 3, "S²": 3.81, "highest_filled_level_eV": -4.24, "dipole_D": -0.53, "next_configuration_eV": 0.07, "starts_tried": 20}]}, "convergence_with_the_basis": [{"distance_Å": 0.5, "r²SCAN_eV": {"double_zeta": 2991.3, "triple_zeta": 2966.3, "quadruple_zeta": 2955.4}, "triple_over_quadruple_in_%": 0.4}, {"distance_Å": 0.9, "r²SCAN_eV": {"double_zeta": 342.4, "triple_zeta": 337.1, "quadruple_zeta": 335.2}, "triple_over_quadruple_in_%": 0.6}, {"distance_Å": 1.4, "r²SCAN_eV": {"double_zeta": 36.43, "triple_zeta": 35.54, "quadruple_zeta": 35.37}, "triple_over_quadruple_in_%": 0.5}, {"distance_Å": 1.8, "r²SCAN_eV": {"double_zeta": 5.393, "triple_zeta": 5.286, "quadruple_zeta": 5.273}, "triple_over_quadruple_in_%": 0.2}], "against_VASP": {"about": "How close VASP's PAW files can come. These are other runs than those above: r²SCAN without spin and with Fermi smearing of 0.3 eV, for the pair and its atoms, so that both codes treat spin and occupations alike. The values are free energies. VASP had its PBE-made files, a cubic box of 11 Å and the stated cutoff. Its error is against PySCF with all electrons, and includes those of its frozen cores, its overlapping spheres, its cutoff and its box, and that of PySCF's basis. The box's reached 3.5% in tests with Cs, at 3 eV. VASP's error is given as a percentage only where the all-electron repulsion is over 3 eV. A null is a run that didn't converge or finish, as VASP's may not where its spheres overlap far.", "values": [{"distance_Å": 1.0, "all_electrons_eV": 206.8, "VASP_eV": {"Ru and Ag at 400 eV": 53.38, "Ru_pv and Ag_pv at 400 eV": 203.4, "Ru_sv_GW and Ag_sv_GW at 900 eV": 248.9}, "error_in_%": {"Ru and Ag at 400 eV": -74.2, "Ru_pv and Ag_pv at 400 eV": -1.6, "Ru_sv_GW and Ag_sv_GW at 900 eV": 20.3}}, {"distance_Å": 1.1, "all_electrons_eV": 130.8, "VASP_eV": {"Ru and Ag at 400 eV": 32.63, "Ru_pv and Ag_pv at 400 eV": 123.8, "Ru_sv_GW and Ag_sv_GW at 900 eV": 148.0}, "error_in_%": {"Ru and Ag at 400 eV": -75.1, "Ru_pv and Ag_pv at 400 eV": -5.3, "Ru_sv_GW and Ag_sv_GW at 900 eV": 13.1}}, {"distance_Å": 1.2, "all_electrons_eV": 83.85, "VASP_eV": {"Ru and Ag at 400 eV": 21.86, "Ru_pv and Ag_pv at 400 eV": 76.82, "Ru_sv_GW and Ag_sv_GW at 900 eV": 90.23}, "error_in_%": {"Ru and Ag at 400 eV": -73.9, "Ru_pv and Ag_pv at 400 eV": -8.4, "Ru_sv_GW and Ag_sv_GW at 900 eV": 7.6}}, {"distance_Å": 1.3, "all_electrons_eV": 53.65, "VASP_eV": {"Ru and Ag at 400 eV": 16.16, "Ru_pv and Ag_pv at 400 eV": 48.94, "Ru_sv_GW and Ag_sv_GW at 900 eV": 56.38}, "error_in_%": {"Ru and Ag at 400 eV": -69.9, "Ru_pv and Ag_pv at 400 eV": -8.8, "Ru_sv_GW and Ag_sv_GW at 900 eV": 5.1}}, {"distance_Å": 1.4, "all_electrons_eV": 34.05, "VASP_eV": {"Ru and Ag at 400 eV": 12.67, "Ru_pv and Ag_pv at 400 eV": 31.97, "Ru_sv_GW and Ag_sv_GW at 900 eV": 35.27}, "error_in_%": {"Ru and Ag at 400 eV": -62.8, "Ru_pv and Ag_pv at 400 eV": -6.1, "Ru_sv_GW and Ag_sv_GW at 900 eV": 3.6}}, {"distance_Å": 1.5, "all_electrons_eV": 21.35, "VASP_eV": {"Ru and Ag at 400 eV": 10.03, "Ru_pv and Ag_pv at 400 eV": 21.09, "Ru_sv_GW and Ag_sv_GW at 900 eV": 21.84}, "error_in_%": {"Ru and Ag at 400 eV": -53.0, "Ru_pv and Ag_pv at 400 eV": -1.2, "Ru_sv_GW and Ag_sv_GW at 900 eV": 2.3}}, {"distance_Å": 1.6, "all_electrons_eV": 13.12, "VASP_eV": {"Ru and Ag at 400 eV": 7.632, "Ru_pv and Ag_pv at 400 eV": 13.58, "Ru_sv_GW and Ag_sv_GW at 900 eV": 13.29}, "error_in_%": {"Ru and Ag at 400 eV": -41.8, "Ru_pv and Ag_pv at 400 eV": 3.5, "Ru_sv_GW and Ag_sv_GW at 900 eV": 1.3}}, {"distance_Å": 1.8, "all_electrons_eV": 4.14, "VASP_eV": {"Ru and Ag at 400 eV": 3.113, "Ru_pv and Ag_pv at 400 eV": 4.443, "Ru_sv_GW and Ag_sv_GW at 900 eV": 4.165}, "error_in_%": {"Ru and Ag at 400 eV": -24.8, "Ru_pv and Ag_pv at 400 eV": 7.3, "Ru_sv_GW and Ag_sv_GW at 900 eV": 0.6}}, {"distance_Å": 2.0, "all_electrons_eV": 0.211, "VASP_eV": {"Ru and Ag at 400 eV": 0.021, "Ru_pv and Ag_pv at 400 eV": 0.275, "Ru_sv_GW and Ag_sv_GW at 900 eV": 0.213}}, {"distance_Å": 2.2, "all_electrons_eV": -1.393, "VASP_eV": {"Ru and Ag at 400 eV": -1.441, "Ru_pv and Ag_pv at 400 eV": -1.383, "Ru_sv_GW and Ag_sv_GW at 900 eV": -1.393}}, {"distance_Å": 2.4, "all_electrons_eV": -1.912, "VASP_eV": {"Ru and Ag at 400 eV": -1.932, "Ru_pv and Ag_pv at 400 eV": -1.909, "Ru_sv_GW and Ag_sv_GW at 900 eV": -1.911}}]}, "notes_on_the_results": {"doubts": ["At 0.5 Å a coupled-cluster amplitude is over 0.25, so one determinant describes the pair poorly, and MP2 and CCSD(T) are less sure there."]}, "run_times": ["a free atom's levels in PySCF, in r²SCAN and then Hartree–Fock, to choose its frozen core, 2 runs (1 atoms): 4 to 31 s each on 16 vCPUs (AMD EPYC).", "all-electron runs of a free atom in PySCF: a search of its configurations in r²SCAN, and then LDA, PBE0, ωB97M-V, Hartree–Fock, MP2 and CCSD(T), 2 runs (1 atoms): 129 to 135 s each on 16 vCPUs (AMD EPYC).", "all-electron runs of the pair at each distance in PySCF: a search of its configurations in r²SCAN, and then LDA, PBE0, ωB97M-V, Hartree–Fock, MP2 and CCSD(T) (2 atoms): 9,809 s on 32 vCPUs (AMD EPYC).", "a search of the pair's configurations, in all-electron Hartree–Fock in PySCF (2 atoms): 4,583 s on 16 vCPUs (AMD EPYC).", "all-electron runs of a free atom in PySCF, from each high-spin filling of its s and d orbitals: r²SCAN, LDA, PBE0, ωB97M-V, Hartree–Fock, MP2 and CCSD(T), 2 runs (1 atoms): 34 to 512 s each on 16 vCPUs (AMD EPYC).", "all-electron r²SCAN single points without spin in PySCF, of the pair and its atoms (2 atoms): 234 s on 16 vCPUs (AMD EPYC)."]}